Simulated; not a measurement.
{"material": "GdSi₂ on InP(001)", "family": "metallic compounds on III–V and II–VI semiconductors", "design": {"semiconductor": "InP", "face": "(001)", "contact": "GdSi2"}, "name": "GdSi₂ on InP(001)", "semiconductor": "InP", "semiconductor_face": "(001)", "contact": "GdSi2", "contact_structure": "ThSi₂ type", "contact_space_group": "I4_1/amd", "spin": "none, so any magnetic order is left out", "terminating_element": null, "segregated_element": null, "method": "Periodic cells of alternating semiconductor and contact, each with two interfaces and its own orientation of the contact, which takes the strain. The learned potential PET-MAD chose each cell's endings and arrangement. Our DFT code then relaxed all but the semiconductor's middle in r²SCAN (PAW, 480 eV). A barrier joins r²SCAN's Fermi level to the bulk's HSE06 band edges through the electrostatic potential in that middle, with spin–orbit coupling in the valence edge. It and the interface energy are means of the cell's two interfaces. The interface energy is against the bulk semiconductor and the strained contact, whose strain energy is the learned potential's, at the chemical potentials given, which are in the middle of any range that is left free, and against the pure element for any added atoms. That with no reservoir has each cell at the potentials that favour it least, of those that the two crystals allow. A relaxation has settled once its forces are under 0.12 eV/Å and the next step promises under 0.03 eV, or once they are under 0.35 eV/Å and two steps have gained under 0.03 eV.", "check_against_measurements": {"summary": "This method failed its comparison with measurements on such contacts. Against 47 published barriers of cleanly laid contacts on III–V crystals, nearly all pure metals and two on an antimony-covered face, it was 0.30 eV off (root mean square), and 0.19 eV too low on average. The difference between two contacts on one crystal was 0.22 eV off, which is worse than the 0.17 eV of predicting none, though the difference between two semiconductors under one metal did beat that. These compounds, the ordered alloys and interface energies are unchecked. So these values are this method's, and aren't known to be a real contact's.", "properties": {}}, "known_limit": "Where our DFT code holds a lanthanide's 4f shell in the core, it uses pslibrary's PAW files with an added f projector. That projector was set by agreement with VASP, so a repeat in VASP isn't wholly independent.", "notes": ["the 4f electrons of Gd are held in the core, as for a trivalent atom", "every interface is clean and at 0 K; the search lets the outer 3 to 4 Å of each crystal mix, which for a reactive metal can take up most or all of the contact, as that may be only 11 Å thick", "the search is short and can miss the lowest arrangement, and the barriers have no image lowering or band bending", "the k-mesh is shifted to leave out the zone's centre, so states at a band's very edge aren't sampled; a negative barrier means that the Fermi level lies in the band, and its size is rough", "VASP supplied the band edges' small steps from the k-mesh to the true extrema, and the spin–orbit shift", "the learned potential was given Y in place of Gd"], "caution": "Some of these results are doubtful; see the notes after them.", "electron_barrier_eV": 0.25, "hole_barrier_eV": 1.08, "hse06_band_gap_eV": 1.34, "interface_energy_J_per_m2": -0.55, "interface_energy_with_no_reservoir_J_per_m2": 0.31, "values_are": "means over the cells", "cells_without_a_result": 0, "barrier_standard_error_eV": 0.15, "barrier_standard_error_is": "from the difference between a cell's two interfaces", "chemical_potentials_against_the_elements_eV": {"In": -0.38, "P": -0.38, "Gd": -0.92, "Si": -0.46}, "cells": [{"contact_face": "(001)", "contact_strains_percent": [2.9, 2.8], "area_angstrom2": 87.1, "formula": "Gd26In40P45Si37", "electron_barrier_eV": 0.2, "hole_barrier_eV": 1.14, "interface_energy_J_per_m2": -0.63, "rough_electron_barriers_at_the_semiconductors_upper_and_lower_faces_from_the_field_in_its_middle_eV": [0.46, -0.06], "k_mesh": [4, 4, 1], "largest_force_eV_per_angstrom": 0.065, "relaxation_settled": true, "thickest_mixed_layer_angstrom": 2.1, "contact_atoms": 63, "contact_atoms_over_3.6_angstrom_from_the_semiconductors": 39, "structure_from_the_learned_potential": {"lattice_angstrom": [[4.174, 8.349, 0.0], [-8.349, 4.174, 0.0], [-2.608, -2.655, 40.289]], "species": ["Si", "Si", "Si", "Si", "Si", "Si", "Si", "Si", "Si", "Gd", "Gd", "Gd", "Gd", "Gd", "P", "P", "P", "P", "P", "Gd", "In", "In", "In", "In", "In", "P", "P", "P", "P", "P", "In", "In", "In", "In", "In", "P", "P", "P", "P", "P", "In", "In", "In", "In", "In", "P", "P", "P", "P", "P", "In", "In", "In", "In", "In", "P", "P", "P", "P", "P", "In", "In", "In", "In", "In", "P", "P", "P", "P", "P", "In", "In", "In", "In", "In", "P", "P", "P", "P", "P", "In", "In", "In", "In", "In", "P", "P", "P", "P", "P", "In", "In", "In", "In", "In", "P", "P", "P", "P", "P", "Gd", "Gd", "Gd", "Gd", "Gd", "Si", "Si", "Si", "Si", "Si", "Si", "Si", "Si", "Gd", "Gd", "Gd", "Gd", "Gd", "Si", "Si", "Si", "Si", "Si", "Si", "Si", "Si", "Si", "Si", "Gd", "Gd", "Gd", "Gd", "Gd", "Si", "Si", "Si", "Si", "Si", "Si", "Si", "Si", "Si", "Si", "Gd", "Gd", "Gd", "Gd", "Gd"], "cartesian_positions_angstrom": [[-2.096, 1.813, -15.847], [-3.571, 11.226, -15.813], [1.313, 4.432, -15.807], [-1.66, 7.373, -15.623], [-3.924, 5.656, -15.594], [-5.867, 4.222, -15.006], [0.277, 8.807, -14.981], [-0.387, 3.123, -14.798], [-5.315, 9.891, -14.796], [-5.764, 6.914, -13.634], [-2.341, 9.531, -13.632], [3.435, 8.621, -13.61], [-3.281, 3.504, -13.583], [0.029, 6.106, -13.505], [-6.186, 4.012, -12.82], [0.599, 8.938, -12.798], [-2.824, 6.629, -12.64], [-0.4, 3.138, -12.582], [-5.333, 9.914, -12.536], [-4.028, 8.3, -10.688], [-6.261, 6.085, -10.661], [-1.686, 10.425, -10.568], [-1.519, 6.164, -10.392], [1.376, 6.245, -10.294], [-2.991, 2.135, -10.168], [2.061, 8.354, -8.993], [-6.222, 8.327, -8.887], [-6.288, 4.141, -8.985], [-2.046, 4.159, -8.898], [-2.062, 8.25, -8.799], [0.064, 8.348, -7.33], [-4.207, 4.248, -7.454], [-4.173, 8.362, -7.269], [-0.005, -0.005, -7.489], [0.004, 4.122, -7.362], [-4.176, 2.136, -5.944], [-4.183, 6.253, -5.89], [-4.174, 10.488, -5.916], [0.005, 2.034, -5.928], [0.01, 6.234, -5.911], [2.087, 6.262, -4.428], [-2.087, 2.087, -4.428], [-2.087, 6.262, -4.428], [-2.087, 10.436, -4.428], [-6.262, 6.262, -4.428], [2.087, 8.349, -2.952], [-2.087, 4.174, -2.952], [-2.087, 8.349, -2.952], [-6.262, 4.174, -2.952], [2.087, 4.174, -2.952], [-4.174, 8.349, -1.476], [0.0, 0.0, -1.476], [0.0, 4.174, -1.476], [0.0, 8.349, -1.476], [-4.174, 4.174, -1.476], [-4.174, 10.436, 0.0], [0.0, 2.087, 0.0], [0.0, 6.262, 0.0], [-4.174, 2.087, 0.0], [-4.174, 6.262, 0.0], [-2.087, 6.262, 1.476], [-2.087, 10.436, 1.476], [-6.262, 6.262, 1.476], [2.087, 6.262, 1.476], [-2.087, 2.087, 1.476], [-2.087, 8.349, 2.952], [-6.262, 4.174, 2.952], [2.087, 4.174, 2.952], [2.087, 8.349, 2.952], [-2.087, 4.174, 2.952], [0.0, 4.174, 4.428], [0.0, 8.349, 4.428], [-4.174, 4.174, 4.428], [-4.174, 8.349, 4.428], [0.0, 0.0, 4.428], [-0.034, 6.256, 5.92], [-4.163, 2.085, 5.919], [-4.147, 6.267, 5.911], [-4.099, 10.42, 5.893], [-0.088, 2.103, 5.896], [-6.312, 6.28, 7.263], [2.132, 6.254, 7.277], [-2.134, 2.146, 7.469], [-2.099, 6.254, 7.468], [-2.037, 10.375, 7.432], [-6.296, 4.211, 8.717], [2.124, 8.309, 8.778], [-6.223, 8.345, 8.759], [-2.036, 8.338, 9.053], [-2.17, 4.194, 9.078], [0.099, 4.679, 10.226], [0.168, 7.618, 10.279], [-4.429, 4.779, 10.345], [-4.144, 12.471, 10.318], [-4.234, 7.803, 10.33], [0.488, 2.885, 12.28], [1.395, 8.902, 12.36], [-4.579, 9.615, 12.394], [-5.206, 3.779, 12.62], [-1.996, 6.376, 12.716], [-1.61, 9.278, 13.115], [-5.012, 6.58, 13.195], [-2.441, 3.414, 13.211], [0.893, 5.943, 13.249], [-4.151, 12.53, 13.326], [0.413, 3.043, 14.517], [1.09, 8.93, 14.568], [-4.144, 9.096, 14.622], [-2.617, 7.052, 14.814], [-4.427, 2.497, 15.336], [-0.987, 4.886, 15.378], [2.54, 7.107, 15.432], [-6.55, 5.358, 15.443], [-3.753, 5.096, 16.687], [-2.952, 10.957, 16.656], [2.087, 4.285, 16.634], [-1.259, 1.745, 16.64], [-0.43, 7.559, 16.68], [-6.644, 5.585, 17.764], [2.518, 7.186, 17.758], [-0.846, 4.611, 17.722], [-4.216, 2.089, 17.696], [-3.348, 8.044, 17.465], [-4.921, 6.869, 18.818], [-8.323, 4.303, 18.837], [0.817, 5.903, 18.82], [-2.56, 3.37, 18.822], [-1.767, 9.217, 18.82], [0.403, 3.006, 19.968], [1.231, 8.842, 19.952], [-2.119, 6.33, 19.952], [-5.434, 3.831, 19.995], [-4.583, 9.698, 19.984], [-5.01, 6.686, 21.118], [-8.315, 4.218, 21.14], [0.833, 5.918, 21.107], [-2.542, 3.449, 21.122], [-1.706, 9.347, 21.126], [-2.939, 10.938, 22.363], [-6.261, 8.405, 22.167], [-1.266, 1.743, 22.163], [-0.452, 7.609, 22.138], [-3.76, 5.081, 22.321], [-4.138, 2.114, 23.28], [-3.362, 8.004, 23.255], [-6.746, 5.588, 23.302], [2.458, 7.199, 23.273], [-0.838, 4.656, 23.266]]}, "structure_relaxed_in_r2scan": {"lattice_angstrom": [[4.174, 8.349, 0.0], [-8.349, 4.174, 0.0], [-2.58, -2.652, 40.307]], "species": ["Si", "Si", "Si", "Si", "Si", "Si", "Si", "Si", "Si", "Gd", "Gd", "Gd", "Gd", "Gd", "P", "P", "P", "P", "P", "Gd", "In", "In", "In", "In", "In", "P", "P", "P", "P", "P", "In", "In", "In", "In", "In", "P", "P", "P", "P", "P", "In", "In", "In", "In", "In", "P", "P", "P", "P", "P", "In", "In", "In", "In", "In", "P", "P", "P", "P", "P", "In", "In", "In", "In", "In", "P", "P", "P", "P", "P", "In", "In", "In", "In", "In", "P", "P", "P", "P", "P", "In", "In", "In", "In", "In", "P", "P", "P", "P", "P", "In", "In", "In", "In", "In", "P", "P", "P", "P", "P", "Gd", "Gd", "Gd", "Gd", "Gd", "Si", "Si", "Si", "Si", "Si", "Si", "Si", "Si", "Gd", "Gd", "Gd", "Gd", "Gd", "Si", "Si", "Si", "Si", "Si", "Si", "Si", "Si", "Si", "Si", "Gd", "Gd", "Gd", "Gd", "Gd", "Si", "Si", "Si", "Si", "Si", "Si", "Si", "Si", "Si", "Si", "Gd", "Gd", "Gd", "Gd", "Gd"], "cartesian_positions_angstrom": [[-2.076, 1.855, -15.829], [-3.645, 11.17, -15.816], [1.286, 4.414, -15.801], [-1.552, 7.454, -15.684], [-4.074, 5.553, -15.639], [-5.987, 4.128, -14.956], [0.34, 8.851, -14.962], [-0.405, 3.162, -14.75], [-5.343, 9.84, -14.79], [-5.813, 6.88, -13.591], [-2.354, 9.53, -13.62], [3.402, 8.607, -13.614], [-3.303, 3.515, -13.538], [-0.001, 6.068, -13.502], [-6.21, 4.022, -12.767], [0.5, 8.949, -12.774], [-2.831, 6.551, -12.615], [-0.414, 3.105, -12.529], [-5.373, 9.926, -12.545], [-4.037, 8.296, -10.696], [-6.294, 6.103, -10.594], [-1.646, 10.436, -10.57], [-1.537, 6.151, -10.37], [1.365, 6.27, -10.313], [-2.867, 2.158, -10.283], [2.072, 8.378, -9.005], [-6.233, 8.362, -8.878], [-6.287, 4.131, -8.963], [-2.029, 4.146, -8.874], [-2.053, 8.249, -8.806], [0.077, 8.359, -7.356], [-4.185, 4.236, -7.461], [-4.169, 8.362, -7.28], [-0.016, -0.006, -7.485], [0.016, 4.133, -7.353], [-4.174, 2.134, -5.939], [-4.185, 6.248, -5.891], [-4.172, 10.485, -5.91], [0.005, 2.038, -5.919], [0.013, 6.252, -5.907], [2.087, 6.262, -4.428], [-2.087, 2.087, -4.428], [-2.087, 6.262, -4.428], [-2.087, 10.436, -4.428], [-6.262, 6.262, -4.428], [2.087, 8.349, -2.952], [-2.087, 4.174, -2.952], [-2.087, 8.349, -2.952], [-6.262, 4.174, -2.952], [2.087, 4.174, -2.952], [-4.174, 8.349, -1.476], [0.0, 0.0, -1.476], [0.0, 4.174, -1.476], [0.0, 8.349, -1.476], [-4.174, 4.174, -1.476], [-4.174, 10.436, 0.0], [0.0, 2.087, 0.0], [0.0, 6.262, 0.0], [-4.174, 2.087, 0.0], [-4.174, 6.262, 0.0], [-2.087, 6.262, 1.476], [-2.087, 10.436, 1.476], [-6.262, 6.262, 1.476], [2.087, 6.262, 1.476], [-2.087, 2.087, 1.476], [-2.087, 8.349, 2.952], [-6.262, 4.174, 2.952], [2.087, 4.174, 2.952], [2.087, 8.349, 2.952], [-2.087, 4.174, 2.952], [0.0, 4.174, 4.428], [0.0, 8.349, 4.428], [-4.174, 4.174, 4.428], [-4.174, 8.349, 4.428], [0.0, 0.0, 4.428], [-0.04, 6.257, 5.909], [-4.168, 2.086, 5.907], [-4.144, 6.268, 5.909], [-4.099, 10.421, 5.885], [-0.094, 2.103, 5.888], [-6.318, 6.286, 7.262], [2.129, 6.261, 7.27], [-2.143, 2.154, 7.471], [-2.095, 6.258, 7.483], [-2.035, 10.374, 7.436], [-6.299, 4.215, 8.706], [2.096, 8.309, 8.76], [-6.235, 8.357, 8.748], [-2.021, 8.345, 9.063], [-2.183, 4.197, 9.084], [0.095, 4.66, 10.242], [0.17, 7.598, 10.311], [-4.449, 4.792, 10.368], [-4.162, 12.481, 10.271], [-4.239, 7.81, 10.311], [0.452, 2.9, 12.291], [1.392, 8.908, 12.356], [-4.569, 9.611, 12.403], [-5.255, 3.81, 12.644], [-2.034, 6.38, 12.636], [-1.606, 9.284, 13.09], [-5.026, 6.629, 13.193], [-2.465, 3.44, 13.232], [0.868, 5.942, 13.267], [-4.142, 12.54, 13.281], [0.432, 3.044, 14.522], [1.117, 8.918, 14.555], [-4.132, 9.106, 14.63], [-2.567, 6.988, 14.767], [-4.403, 2.478, 15.31], [-0.977, 4.88, 15.388], [2.587, 7.065, 15.41], [-6.55, 5.344, 15.415], [-3.747, 5.067, 16.695], [-2.935, 10.956, 16.678], [2.084, 4.262, 16.65], [-1.244, 1.735, 16.628], [-0.39, 7.58, 16.683], [-6.64, 5.567, 17.732], [2.516, 7.178, 17.719], [-0.827, 4.619, 17.71], [-4.208, 2.107, 17.676], [-3.328, 8.016, 17.407], [-4.914, 6.853, 18.798], [-8.321, 4.293, 18.825], [0.828, 5.905, 18.819], [-2.542, 3.368, 18.812], [-1.751, 9.205, 18.799], [0.424, 3.008, 20.0], [1.244, 8.842, 19.988], [-2.093, 6.346, 19.957], [-5.424, 3.834, 19.984], [-4.584, 9.675, 19.976], [-5.015, 6.731, 21.097], [-8.337, 4.237, 21.113], [0.838, 5.933, 21.094], [-2.515, 3.437, 21.1], [-1.676, 9.327, 21.1], [-2.932, 10.94, 22.33], [-6.256, 8.439, 22.199], [-1.257, 1.749, 22.213], [-0.441, 7.606, 22.178], [-3.758, 5.088, 22.285], [-4.135, 2.109, 23.295], [-3.34, 8.024, 23.267], [-6.728, 5.575, 23.314], [2.466, 7.213, 23.313], [-0.829, 4.636, 23.288]]}}, {"contact_face": "(001)", "contact_strains_percent": [2.9, 2.8], "area_angstrom2": 69.7, "formula": "Gd23In32P36Si32", "electron_barrier_eV": 0.31, "hole_barrier_eV": 1.02, "interface_energy_J_per_m2": -0.47, "rough_electron_barriers_at_the_semiconductors_upper_and_lower_faces_from_the_field_in_its_middle_eV": [0.46, 0.16], "k_mesh": [4, 4, 1], "largest_force_eV_per_angstrom": 0.071, "relaxation_settled": true, "thickest_mixed_layer_angstrom": 0.7, "contact_atoms": 55, "contact_atoms_over_3.6_angstrom_from_the_semiconductors": 42, "structure_from_the_learned_potential": {"lattice_angstrom": [[8.349, 0.0, 0.0], [0.0, 8.349, 0.0], [-2.17, 2.104, 41.22]], "species": ["Si", "Si", "Si", "Si", "Si", "Si", "Si", "Si", "Gd", "Gd", "Gd", "Gd", "P", "P", "P", "P", "In", "In", "Gd", "Gd", "In", "In", "P", "P", "P", "P", "In", "In", "In", "In", "P", "P", "P", "P", "In", "In", "In", "In", "P", "P", "P", "P", "In", "In", "In", "In", "P", "P", "P", "P", "In", "In", "In", "In", "P", "P", "P", "P", "In", "In", "In", "In", "P", "P", "P", "P", "In", "In", "In", "In", "P", "P", "P", "P", "In", "In", "In", "Gd", "In", "P", "P", "P", "P", "Gd", "Gd", "Gd", "Gd", "Si", "Si", "Si", "Si", "Si", "Si", "Si", "Si", "Gd", "Gd", "Gd", "Gd", "Si", "Si", "Si", "Si", "Si", "Si", "Si", "Si", "Gd", "Gd", "Gd", "Gd", "Si", "Si", "Si", "Si", "Si", "Si", "Si", "Si", "Gd", "Gd", "Gd", "Gd"], "cartesian_positions_angstrom": [[-0.012, 2.054, -16.183], [0.004, 6.229, -16.182], [4.161, 6.229, -16.181], [4.178, 2.054, -16.182], [6.259, 6.177, -14.992], [2.085, 2.002, -14.992], [6.259, 2.172, -14.922], [2.084, 6.347, -14.92], [8.152, -0.038, -14.073], [0.193, 4.136, -14.074], [4.367, -0.038, -14.071], [3.978, 4.137, -14.07], [4.315, 6.087, -11.902], [4.034, 1.915, -11.908], [0.147, 1.908, -11.901], [8.202, 6.084, -11.907], [6.262, 0.477, -11.564], [2.085, 4.652, -11.564], [2.079, 7.855, -11.512], [6.267, 3.68, -11.512], [6.25, 6.263, -9.924], [2.093, 2.089, -9.924], [6.261, 0.163, -8.904], [2.087, 4.337, -8.904], [6.261, 3.961, -8.838], [2.088, 8.136, -8.839], [4.169, 4.18, -7.388], [4.177, 8.355, -7.388], [0.002, 4.18, -7.389], [-0.005, 8.354, -7.39], [4.183, 6.264, -5.915], [4.168, 2.09, -5.915], [-0.006, 6.264, -5.916], [0.008, 2.089, -5.916], [6.262, 2.087, -4.428], [6.262, 6.262, -4.428], [2.087, 2.087, -4.428], [2.087, 6.262, -4.428], [6.262, 4.174, -2.952], [6.262, 0.0, -2.952], [2.087, 4.174, -2.952], [2.087, 0.0, -2.952], [0.0, 8.349, -1.476], [0.0, 4.174, -1.476], [4.174, 8.349, -1.476], [4.174, 4.174, -1.476], [0.0, 2.087, 0.0], [0.0, 6.262, 0.0], [4.174, 2.087, 0.0], [4.174, 6.262, 0.0], [2.087, 6.262, 1.476], [2.087, 2.087, 1.476], [6.262, 6.262, 1.476], [6.262, 2.087, 1.476], [2.087, 0.0, 2.952], [2.087, 4.174, 2.952], [6.262, 0.0, 2.952], [6.262, 4.174, 2.952], [4.174, 4.174, 4.428], [4.174, 8.349, 4.428], [0.0, 4.174, 4.428], [0.0, 0.0, 4.428], [4.199, 6.268, 5.918], [4.2, 2.08, 5.918], [-0.023, 6.275, 5.897], [-0.022, 2.072, 5.896], [6.28, 2.023, 7.435], [6.278, 6.327, 7.438], [2.077, 2.019, 7.334], [2.077, 6.327, 7.336], [1.982, 4.172, 8.671], [6.545, 4.174, 8.85], [2.005, -0.001, 8.891], [6.14, 0.001, 9.0], [4.267, 4.165, 9.798], [8.28, 0.006, 10.422], [3.991, 8.348, 10.533], [1.73, 4.185, 11.318], [6.809, 4.18, 11.481], [3.948, 6.079, 11.791], [3.952, 2.27, 11.793], [8.328, 2.092, 11.966], [8.324, 6.27, 11.968], [6.108, 6.218, 13.773], [6.113, 2.141, 13.774], [2.014, 1.966, 13.947], [2.013, 6.395, 13.947], [4.054, 4.179, 14.78], [8.274, 4.181, 14.76], [8.2, 0.006, 14.799], [4.115, 0.004, 14.829], [8.215, 6.26, 16.016], [8.216, 2.102, 16.016], [4.108, 6.255, 16.035], [4.111, 2.103, 16.034], [1.981, 0.012, 17.137], [2.001, 4.184, 17.115], [6.168, 0.012, 17.145], [6.154, 4.183, 17.116], [4.084, 2.08, 18.332], [4.085, 6.283, 18.333], [8.255, 2.106, 18.318], [8.256, 6.259, 18.316], [6.174, 6.267, 19.378], [6.172, 2.11, 19.379], [1.993, 6.272, 19.374], [1.994, 2.106, 19.374], [8.258, 0.014, 20.514], [8.26, 4.184, 20.534], [4.084, 0.009, 20.539], [4.081, 4.188, 20.522], [6.183, 6.271, 21.673], [6.169, 2.096, 21.673], [1.99, 6.271, 21.671], [2.004, 2.095, 21.672], [6.197, 0.009, 22.735], [6.154, 4.183, 22.734], [1.976, 0.009, 22.735], [2.019, 4.183, 22.735], [4.084, 6.279, 23.906], [4.085, 2.076, 23.916], [8.26, 6.252, 23.917], [8.259, 2.104, 23.907]]}, "structure_relaxed_in_r2scan": {"lattice_angstrom": [[8.349, 0.0, 0.0], [0.0, 8.349, 0.0], [-2.179, 2.134, 41.317]], "species": ["Si", "Si", "Si", "Si", "Si", "Si", "Si", "Si", "Gd", "Gd", "Gd", "Gd", "P", "P", "P", "P", "In", "In", "Gd", "Gd", "In", "In", "P", "P", "P", "P", "In", "In", "In", "In", "P", "P", "P", "P", "In", "In", "In", "In", "P", "P", "P", "P", "In", "In", "In", "In", "P", "P", "P", "P", "In", "In", "In", "In", "P", "P", "P", "P", "In", "In", "In", "In", "P", "P", "P", "P", "In", "In", "In", "In", "P", "P", "P", "P", "In", "In", "In", "Gd", "In", "P", "P", "P", "P", "Gd", "Gd", "Gd", "Gd", "Si", "Si", "Si", "Si", "Si", "Si", "Si", "Si", "Gd", "Gd", "Gd", "Gd", "Si", "Si", "Si", "Si", "Si", "Si", "Si", "Si", "Gd", "Gd", "Gd", "Gd", "Si", "Si", "Si", "Si", "Si", "Si", "Si", "Si", "Gd", "Gd", "Gd", "Gd"], "cartesian_positions_angstrom": [[-0.009, 2.028, -16.279], [0.007, 6.202, -16.277], [4.16, 6.204, -16.279], [4.182, 2.028, -16.282], [6.257, 6.168, -15.081], [2.086, 1.994, -15.072], [6.26, 2.11, -14.987], [2.089, 6.287, -14.979], [8.194, -0.065, -14.121], [0.155, 4.111, -14.123], [4.33, -0.065, -14.123], [4.016, 4.112, -14.123], [4.364, 6.087, -11.892], [3.983, 1.913, -11.895], [0.189, 1.912, -11.892], [8.158, 6.087, -11.894], [6.26, 0.421, -11.648], [2.086, 4.595, -11.648], [2.088, 7.797, -11.439], [6.26, 3.623, -11.439], [6.26, 6.268, -9.898], [2.088, 2.093, -9.898], [6.261, 0.21, -8.933], [2.087, 4.384, -8.933], [6.261, 3.983, -8.771], [2.088, 8.157, -8.77], [4.138, 4.193, -7.386], [4.21, 8.368, -7.385], [0.036, 4.192, -7.386], [-0.036, 8.367, -7.386], [4.182, 6.276, -5.906], [4.167, 2.102, -5.906], [-0.007, 6.276, -5.906], [0.007, 2.101, -5.906], [6.262, 2.087, -4.428], [6.262, 6.262, -4.428], [2.087, 2.087, -4.428], [2.087, 6.262, -4.428], [6.262, 4.174, -2.952], [6.262, 0.0, -2.952], [2.087, 4.174, -2.952], [2.087, 0.0, -2.952], [0.0, 8.349, -1.476], [0.0, 4.174, -1.476], [4.174, 8.349, -1.476], [4.174, 4.174, -1.476], [0.0, 2.087, 0.0], [0.0, 6.262, 0.0], [4.174, 2.087, 0.0], [4.174, 6.262, 0.0], [2.087, 6.262, 1.476], [2.087, 2.087, 1.476], [6.262, 6.262, 1.476], [6.262, 2.087, 1.476], [2.087, 0.0, 2.952], [2.087, 4.174, 2.952], [6.262, 0.0, 2.952], [6.262, 4.174, 2.952], [4.174, 4.174, 4.428], [4.174, 8.349, 4.428], [0.0, 4.174, 4.428], [0.0, 0.0, 4.428], [4.217, 6.269, 5.906], [4.216, 2.08, 5.906], [-0.035, 6.277, 5.886], [-0.035, 2.073, 5.886], [6.28, 2.038, 7.452], [6.281, 6.316, 7.453], [2.081, 2.007, 7.296], [2.081, 6.346, 7.297], [2.007, 4.177, 8.592], [6.575, 4.177, 8.878], [2.01, 0.003, 8.861], [6.132, 0.003, 8.991], [4.27, 4.178, 9.785], [8.281, 0.004, 10.388], [3.985, 8.353, 10.52], [1.656, 4.18, 11.21], [6.751, 4.179, 11.54], [3.948, 6.067, 11.771], [3.948, 2.293, 11.768], [8.318, 2.059, 11.946], [8.318, 6.296, 11.939], [6.108, 6.209, 13.809], [6.107, 2.153, 13.81], [2.013, 1.99, 13.942], [2.006, 6.374, 13.943], [4.059, 4.179, 14.894], [8.262, 4.184, 14.839], [8.203, 0.005, 14.871], [4.104, 0.007, 14.887], [8.211, 6.259, 16.105], [8.213, 2.107, 16.1], [4.073, 6.254, 16.122], [4.072, 2.108, 16.127], [1.967, 0.01, 17.259], [1.974, 4.183, 17.255], [6.156, 0.008, 17.244], [6.138, 4.182, 17.249], [4.078, 2.088, 18.412], [4.079, 6.272, 18.412], [8.251, 2.098, 18.398], [8.252, 6.262, 18.398], [6.17, 6.27, 19.419], [6.169, 2.096, 19.418], [1.988, 6.272, 19.414], [1.991, 2.097, 19.414], [8.258, 0.009, 20.557], [8.248, 4.182, 20.56], [4.09, 0.006, 20.568], [4.078, 4.181, 20.558], [6.174, 6.269, 21.724], [6.163, 2.095, 21.724], [1.988, 6.271, 21.721], [1.992, 2.093, 21.721], [6.185, 0.009, 22.731], [6.155, 4.183, 22.731], [1.988, 0.009, 22.73], [2.0, 4.183, 22.726], [4.078, 6.27, 23.908], [4.08, 2.069, 23.929], [8.254, 6.254, 23.932], [8.254, 2.088, 23.91]]}}], "notes_on_the_results": {"notes": ["in cells 1 and 2 the two interfaces together are rich in the semiconductor's anions, as the search could choose among a face's endings and add atoms; a real contact with fewer to draw on could have another barrier", "at electron barriers under 0.09 eV the Fermi level is inside r²SCAN's own conduction band, whose electrons may hold the barrier up", "in 1 of its 2 cells the two crystals have mixed, so the interface isn't abrupt: the barrier there is that of the mixed layer found, and not of the contact's own crystal and face, and the interface energy includes the heat of that reaction, as far as this thin cell and short search let it go", "the search could add or remove atoms at the chemical potentials given, as if from a reservoir, and the interface energy includes what that gained; had the two crystals been their only source, with pure elements left over, the same cells would give 0.31 J/m², or less if those elements reacted in turn"]}, "run_times": ["structure search with the learned potential PET-MAD, 2 runs (123 to 148 atoms): 557 to 682 s each on 16 vCPUs (Intel Xeon).", "r²SCAN relaxation in our DFT code, 2 runs (123 to 148 atoms): 633 to 1,002 s each on 16 vCPUs (AMD EPYC).", "r²SCAN single point in our DFT code, 2 runs (123 to 148 atoms): 911 to 1,146 s each on 16 vCPUs (AMD EPYC, Intel Xeon)."]}